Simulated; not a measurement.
{"formula": "Mo12Ga2AlSi", "space_group": "Pmmm", "property": "orbital make-up of the electronic states", "method": {"name": "r²SCAN, with Löwdin's projections of the states", "program": "our DFT code", "known_error": "In our tests on 61 crystals, our DFT code and VASP agreed within 0.05 eV on a centre and 1 point on a share nine times in ten, but another choice of orbitals often changes a share by 10 to 60% of itself, and typically moves a centre by 0.1 eV, or by 0.3 for an early metal's d and 0.7 for a metal's p."}, "notes": ["Our DFT code projects the states on free atoms' orbitals, made orthogonal by Löwdin's method, and our own script averages over energy, so counts and shares are approximate.", "A shell's centre is the mean energy of the middle 80% of its filled states, over all its element's atoms, and its marks are the means around their 10% and 90% points. Its count includes its share of the bonds, so a formally empty shell has one too.", "Energies are from the Fermi level, and states are counted down to −17 eV. A shell may have gaps between its marks, so its centre is a mean and needn't be a level. Weight in a distant band can pull a mark far out, and the centre too.", "Densities of states are of both spins, and are converged to about 5%, except beside narrow peaks and in dips. Those at the Fermi level are averaged over about 0.1 eV, so beside a steep edge they take in its tail.", "The rest of the states lies in shells that aren't named, such as most elements' outer s, or in no orbital, as between the atoms. Most metals' empty p shells aren't projected on, so their neighbours' counts and shares take in part of that weight."], "values": {"filled_shells": {"Mo 4d": {"electrons_per_atom": 5.3, "centre_eV": -2.82, "lower_mark_eV": -5.1, "upper_mark_eV": -0.9}, "Ga 4s": {"electrons_per_atom": 1.0, "centre_eV": -7.84, "lower_mark_eV": -8.6, "upper_mark_eV": -4.0}, "Ga 4p": {"electrons_per_atom": 2.3, "centre_eV": -3.5, "lower_mark_eV": -5.5, "upper_mark_eV": -1.3}, "Al 3p": {"electrons_per_atom": 2.2, "centre_eV": -3.29, "lower_mark_eV": -5.3, "upper_mark_eV": -1.1}, "Si 3p": {"electrons_per_atom": 2.8, "centre_eV": -4.29, "lower_mark_eV": -5.7, "upper_mark_eV": -1.6}}, "states_at_the_fermi_level_per_eV_per_atom": 0.47, "mean_states_per_eV_per_atom_in_ranges_from_the_fermi_level": {"−1.5 to 0 eV": 0.71, "−0.3 to 0 eV": 0.43, "0 to 0.3 eV": 0.5, "0 to 1.5 eV": 0.6}, "shares_at_the_fermi_level_percent": {"Mo 4d": 87, "Ga 4p": 4, "Al 3p": 2, "Si 3p": 2, "the rest": 5}, "states_at_the_fermi_level_per_eV_per_atom_of_its_element": {"Mo 4d": 0.55, "Ga 4s": 0.011, "Ga 4p": 0.13, "Al 3p": 0.16, "Si 3p": 0.14}}, "structure": {"cell": {"a": 4.928, "b": 4.928, "c": 9.852}, "sites": [["Mo", "2i", 0.2505, 0, 0], ["Mo", "2j", 0.2514, 0, 0.5], ["Mo", "2r", 0, 0.5, 0.1248], ["Mo", "2r", 0, 0.5, 0.3762], ["Mo", "4v", 0.5, 0.251, 0.2523], ["Ga", "2q", 0, 0, 0.2498], ["Al", "1f", 0.5, 0.5, 0], ["Si", "1h", 0.5, 0.5, 0.5]], "relaxed_in": "r²SCAN", "starting_structure": "a calculated one, made by putting other elements into a structure from the Materials Project or the Crystallography Open Database and relaxing it with the learned potential PET-OMat"}, "ground_state": {"method": "r²SCAN", "program": "our DFT code", "energy_above_hull_meV_per_atom": 2, "magnetic_order": "none"}, "notes_on_the_results": {"notes": ["Within 1.5 eV of the Fermi level the density of states, per eV and atom and averaged over about 0.1 eV, is highest (1.47) at −1.20 eV. It stays above half of that from −1.98 to −0.93 eV, which reaches beyond those 1.5 eV. Within 1.5 eV of the Fermi level it is lowest (0.28) at −0.65 eV."]}, "run_times": {"this_property": ["Our DFT code, r²SCAN single point with density of states (16 atoms, 196 k-points, 1,183-point k-mesh for the density of states): 42 s on 16 vCPUs (AMD EPYC)."]}}